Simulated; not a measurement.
{"formula": "Mn2CrO6", "space_group": "P-31m", "property": "magnetic ordering temperature, exchange couplings and magnons", "method": {"name": "r²SCAN linear response, with a classical Monte Carlo", "program": "The DFT code and UppASD 6.0.2"}, "notes": ["These values belong to the calculated collinear order, which may well not be the real one, and another order would have others.", "The spins are turned slightly, with all the electrons free to relax, and the energy is mapped on E = −Σ J e·e over pairs of unit vectors, so a positive J favours parallel spins.", "The response leaves out the U with which the crystal was relaxed.", "The model leaves out anisotropy, which can hold a collinear order against a small gain.", "The Curie–Weiss temperature is much rougher than an ordering temperature, and can have the wrong sign where couplings compete.", "A coupling's neighbours are the number of such pairs that an atom of its first site has, on average.", "The remaining notes are on the crystal's structure and ground state.", "r²SCAN+U can choose the wrong magnetic order, or give one to a crystal that really has none."], "caution": "Some of these results are doubtful; see the notes after them.", "values": {"curie_temperature_K": null, "mean_field_temperature_K": null, "curie_weiss_temperature_K": -148, "model_keeps_the_order": false, "magnon_bandwidth_meV": null, "mean_spins_with_what_they_induce_μB": {"Mn": 2.87, "Cr": 1.86}, "chief_couplings": [{"pair": "Mn–Mn", "distance_Å": 2.76, "neighbours": 3, "spins": "opposed", "J_meV": -8.9}, {"pair": "Mn–Mn", "distance_Å": 4.21, "neighbours": 2, "spins": "parallel", "J_meV": -3.1}, {"pair": "Mn–Cr", "distance_Å": 3.47, "neighbours": 3, "spins": "opposed", "J_meV": -6.3}, {"pair": "Mn–Cr", "distance_Å": 3.47, "neighbours": 3, "spins": "parallel", "J_meV": -1.9}, {"pair": "Cr–Cr", "distance_Å": 4.21, "neighbours": 2, "spins": "parallel", "J_meV": 23.3}, {"pair": "Cr–Cr", "distance_Å": 4.77, "neighbours": 6, "spins": "parallel", "J_meV": 4.7}, {"pair": "Cr–Cr", "distance_Å": 6.37, "neighbours": 6, "spins": "parallel", "J_meV": 2.5}, {"pair": "Cr–Cr", "distance_Å": 6.37, "neighbours": 6, "spins": "parallel", "J_meV": -0.5}]}, "structure": {"cell": {"a": 4.772, "c": 4.212}, "sites": [["Mn", "2c", "1/3", "2/3", 0], ["Cr", "1b", 0, 0, 0.5], ["O", "6k", 0.3379, 0, 0.2424]], "relaxed_in": "r²SCAN+U (U = 1.7 eV on Mn and 1 eV on Cr)", "starting_structure": "a calculated one from the Open Quantum Materials Database"}, "ground_state": {"method": "r²SCAN+U", "program": "dft", "energy_above_hull_meV_per_atom": 63, "magnetic_order": "ferrimagnetic", "kind_of_order_is_decided_in_this_method": false}, "notes_on_the_results": {"notes": ["An oxide or a halide without a gap is often a false metal, whose couplings can be far from the real crystal's.", "In this calculation it is a metal.", "All of one atom's couplings add up to: Mn +32.0, Cr +119 meV. In such a sum each counts as positive where it favours this order. The model fades them out between 12 and 24 Å, and each sum is of the faded ones, though the chief couplings are given whole. Pairs that the crystal's symmetry relates have different couplings in this order, which no Heisenberg model on a rigid lattice would give. The couplings are therefore averaged, and then add up to: Mn +17.2, Cr +89.7 meV. In the model, parallel spins lie 33 meV per spin above this order, with the structure held.", "Cooled in UppASD, the model ends in a spiral or canted state, 8.0 meV per spin below this order. That gain is 28.0% of the cooled state's energy. In that state the Mn–Cr pairs at 3.47 Å that are parallel in this order have a mean cosine of −0.32, and the Mn–Cr pairs at 3.47 Å that are opposed in this order have a mean cosine of −0.32. That is for the averaged couplings. With those that were calculated, a small turn lowers this order's energy.", "In a classical Monte Carlo (UppASD) the cooled state orders at 276 K, against 376 K in mean field. Since that state isn't the collinear order that was calculated, neither of its temperatures is given as a value. Couplings from small turns may not hold so far from the calculated order, so they suggest only that turning some spins would lower it. In a ferrimagnet the Curie–Weiss temperature describes only the susceptibility far above the transition, and says little about the transition itself.", "The response is on a k-mesh of 1,200 points, with a smearing of 0.1 eV.", "A metal's distant couplings converge slowly. In our test on 142 metals of up to 16 atoms, by the force theorem, a k-mesh 1.5 times as fine, with the couplings faded out by 36 Å, changed the mean-field temperature by a median 1%. It changed those stiffnesses and magnon speeds that we would give as values by a median 3%, and one in ten by over 14%, and it reversed the order's stability against small turns in 9 of the metals.", "The remaining notes are on the crystal's structure and ground state.", "The magnetic order is undecided, since the lowest states are too close to rank with confidence.", "The Cr ions lie on a symmetry axis and, by a rough count from the net moment, may have their d level partly filled, and no run started from a Jahn–Teller distortion that alternates from ion to ion. So r²SCAN+U could have missed a gap that needs such a distortion, or an order of the orbitals or charges.", "The crystal comes out as a metal with its U, which suits insulators: a U favours moments, and an order of charges or orbitals that would open a gap can be missed."]}, "run_times": {"this_property": ["r²SCAN single point (9 atoms, 252 k-points, spin-polarised, light settings): 19 s on 4 vCPUs (Intel Xeon).", "r²SCAN single point with exchange couplings (9 atoms, 1,200 k-points, spin-polarised): 14 min on 8 vCPUs (Intel Xeon).", "UppASD, classical Heisenberg Monte Carlo temperature scan with the model's ground state (3 spins and 3,096 couplings per cell, supercells of some thousands of spins): 8.1 min on 2 vCPUs (AMD EPYC).", "Together these used 2.1 vCPU-hours."]}}